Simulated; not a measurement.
{"formula": "SeO2", "space_group": "P4_2/mbc", "property": "relaxed structure and ground state", "method": {"name": "SCAN", "program": "VASP 6.6.1", "in_general": "The crystal is relaxed with density functional theory in VASP, a plane-wave PAW code, using SCAN, a meta-GGA functional, with spin. DFT starts from a learned potential's guess (PET-MAD or PET-OMat) where that lies near the starting structure, and from the starting structure too where the guess goes far. A few collinear magnetic orders are tried wherever a moment survives, and the relaxation keeps the starting symmetry unless such an order lowers it. All this is at 0 K, for perfectly ordered crystals, without zero-point energy, spin–orbit coupling, a Hubbard U or long-range dispersion forces. VASP gives the energies, forces and stresses, and our own optimiser moves the atoms and the cell, with the stress corrected for the finite cutoff."}, "values": {"volume_Å3_per_atom": 14.9, "density_g_per_cm3": 4.12, "formation_energy_eV_per_atom": -0.76, "band_gap_eV": 3.92, "least_direct_gap_eV": 4.25, "magnetic_order": "none"}, "structure": {"cell": {"a": 8.388, "c": 5.083}, "sites": [["Se", "8h", 0.1358, 0.2068, 0], ["O", "8g", 0.3601, 0.8601, 0.25], ["O", "8h", 0.0559, 0.826, 0]], "relaxed_in": "SCAN", "starting_structure": "a measured one from the Crystallography Open Database", "before_relaxation": {"space_group": "P4_2/mbc", "cell": {"a": 8.362, "c": 5.061}, "sites": [["Se", "8h", 0.1337, 0.2102, 0], ["O", "8g", 0.362, 0.862, 0.25], ["O", "8h", 0.0571, 0.8249, 0]]}}, "measured": ["Measured at 286 K: a = 8.362 Å and c = 5.061 Å (Ståhl et al., Zeitschrift für Kristallographie 202, 99, 1992; COD 9008418). The relaxed volume is 1.1% larger. In the measured cell, the relaxed fractional coordinates put every atom within 0.04 Å of its measured place."], "notes_on_the_results": {"notes": ["Relaxed SeO₂: space group P4_2/mbc, 24 atoms in the primitive cell, 14.90 Å³ per atom, 4.12 g/cm³", "Neighbours: Se has 3 O (1 at 1.63 and 2 at 1.81 Å) [SeO₃ trigonal pyramid]. O1 has 2 Se at 1.81 Å (121° apart). O2 has 1 Se at 1.63 Å.", "The strongest bonds, judged by their lengths, form chains, and the shortest contact between those is Se–O at 2.77 Å.", "Formation energy: −0.760 eV per atom, from trigonal Se (space group P3_121) and O₂ molecules.", "Magnetism: no moments survive from a start with parallel spins.", "Band gap (SCAN): 3.92 eV, indirect, from Z to M. The least direct gap is 4.25 eV, at Z."]}, "run_times": {"this_calculation": ["VASP, SCAN single point (24 atoms, 16 k-points, spin-polarised, light settings): 7.5 min on 4 vCPUs (AMD EPYC).", "The learned potential PET-OMat, finite-difference Hessian to precondition DFT's relaxation, 2 runs (24 atoms): 9 to 10 s each on 4 vCPUs (AMD EPYC).", "VASP, SCAN relaxation, 2 runs (24 atoms, 7 steps): 6.1 min (16 k-points) and 12 min (54 k-points) on 16 vCPUs (AMD EPYC).", "VASP, SCAN single point with band energies (24 atoms, 24 k-points, bands at 54 k-points): 14 min on 4 vCPUs (AMD EPYC).", "Together these used 6.3 vCPU-hours."]}}